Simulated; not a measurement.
{"formula": "Ba2Au6InAl", "space_group": "C2/m", "property": "optical response and colour of a metal", "method": {"name": "r²SCAN", "program": "dft", "known_error": "In our tests on 21 metals, its reflectance near 633 nm missed the measured one by 4 percentage points in the median, but by 19 to 28 in copper, TiN and AuAl₂, and in an earlier test by 38 in VN."}, "notes": ["The spectrum is that of independent particles, without local fields or spin–orbit coupling. The free electrons' damping isn't calculated, but taken as 0.1 eV. The transitions between bands are smeared by 0.1 eV, and their lifetimes, which would smooth peaks and dips, are left out.", "A reflectance is a flat surface's at normal incidence, and the colour is that of its mirror reflection in daylight. They and ε are means over polarisations. The film is free-standing and has that mean ε, and the sunlight is AM1.5G. The sphere is far smaller than the wavelength, and a value for a range is a mean over photon energy.", "r²SCAN puts the filled d bands of Au too high, so any transitions from them begin too low, in a true metal by some tenths of an eV.", "The lowest plasmon is taken as the first energy at which ε₁ rises through zero with an ε₂ under 2, or under 5 if that zero is sharp. The strongest peak of energy loss can lie far higher."], "caution": "The crystal's structure or ground state is in some doubt; see the notes after the results.", "values": {"unscreened_plasma_energy_of_free_electrons_eV": 3.59, "least_unscreened_plasma_energy_over_polarisations_eV": 3.09, "polarisation_of_plasmon_and_onset": "in the direction in which the crystal conducts best", "lowest_plasmon_eV": 7.65, "interband_onset_eV": null, "reflectance_percent": {"450 nm": 56, "550 nm": 59, "633 nm": 62, "650 nm": 62}, "permittivity_at_633_nm": {"ε1": -7.9, "ε2": 15}, "interband_ε2": {"0.5 eV": 59, "0.75 eV": 45, "1 eV": 48, "1.25 eV": 28, "1.5 eV": 20, "2 eV": 15, "3 eV": 6.0, "5 eV": 4.5}, "plasmonic_quality_−ε1/ε2_at_633_nm": 0.52, "colour_CIELAB": {"L*": 82, "a*": 1, "b*": 4, "C*": 4}, "sunlight_absorbed_by_an_opaque_piece_percent": 37, "daylight_through_a_10_nm_film_percent": 32, "width_of_hyperbolic_range_eV": 0.0, "absorption_of_a_small_sphere_in_water_um2_per_um3": {"400 to 700 nm": 28, "700 to 1350 nm": 5.3}, "mean_interband_ε2_from_800_to_2500_nm": 38}, "structure": {"cell": {"a": 12.381, "b": 6.471, "c": 8.219, "beta": 127.91}, "sites": [["Ba", "4i", 0.2548, 0, 0.8131], ["Au", "4i", 0.2541, 0, 0.3686], ["Au", "8j", 0.0357, 0.2489, 0.3001], ["In", "2a", 0, 0, 0], ["Al", "2d", 0, 0.5, 0.5]], "relaxed_in": "r²SCAN", "starting_structure": "a calculated one from the Alexandria database"}, "ground_state": {"method": "r²SCAN", "program": "dft", "energy_above_hull_meV_per_atom": 74, "magnetic_order": "none"}, "notes_on_the_results": {"notes": ["The free electrons' plasma energy is 3.59 eV (3.8 along b, 3.8 at 5° from c and 3.1 nearly perpendicular to the bc plane). The plasmon is given for light polarised in the direction in which the crystal conducts best. With the transitions between bands, the lowest plasmon lies at 7.65 eV, where that polarisation's ε₁ rises through zero and ε₂, with the free electrons' part, is 2.0.", "For light polarised in the direction in which the crystal conducts best, the ε₂ of the transitions between bands is already over 1 at 0.3 eV, the lowest energy that is looked at, so no onset is given. A clear window, in which it stays under 1 just above the plasmon, is looked for only where the plasmon lies under 5 eV.", "At 633 nm, depending on the polarisation, the reflectance runs from 61 to 63%, a contrast of 2 points.", "The absorption of a small sphere of it in water has no strong, clear peak between 0.5 and 5 eV, but rises to 87 μm² per μm³ by 5 eV. The sphere's plasmon needs ε₁ near −3.5 and a small ε₂.", "From 4.22 eV to 5.69 eV, ε₁ is negative for one polarisation and positive for another, and that is the widest of several such stretches. But to count as hyperbolic it has to be larger in size than ε₂ in both, and no such range is 0.05 eV wide. Within that stretch it comes nearest at 4.56 eV, where ε is −1.3 + 5.2i along b and 0.57 + 4.4i along c.", "The remaining notes are on the crystal's structure and ground state.", "Started from a learned potential's guess instead, DFT relaxes the crystal into another form, with space group R-3m and 25.64 Å³ per atom, which is 6 meV per atom lower, and which the energy above the hull doesn't count."]}, "run_times": {"this_property": ["r²SCAN single point with independent-particle optics (10 atoms, 288 k-points, 144-point k-mesh for the optics, 160 bands, k·p interpolation between the k-points): 2.0 min on 16 vCPUs (Intel Xeon)."]}}